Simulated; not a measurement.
{"series": "W(N(CH3)2)2* → W(N(CH3)2)* + N(CH3)2*, on the clean faces of conductors", "what_changes": "the face", "about": "These values are gathered from the members' own records, and the series may have further members that aren't given here. A pair of members is compared in the methods that have both. The methods disagree on it if two put it in opposite orders, each by more than any stated margin, and it's otherwise too close to tell if one is within that margin. Signs are counted likewise. A percentage is null where the mean size is within the margin. Agreement between methods doesn't show that they're right.", "quantities": [{"quantity": "the reaction's energy, in eV", "methods_and_checks": ["Plane-wave PAW DFT. rev-vdW-DF2 made the structures and vibrations, from starts that learned potentials proposed, and r²SCAN+rVV10, optB88-vdW and RPBE are single points on those structures. optB88-vdW is close kin to rev-vdW-DF2, so their agreement shows little, and RPBE has no dispersion, so it binds large fragments too weakly. A star marks what is adsorbed. Each fragment is alone in its cell on a clean face, where a film that grows is crowded and rough. Energies are electronic, with no zero-point energy unless they say so. Against 9 binding energies of H, O and small molecules on Ru, Rh and Ir, derived from measurements, the mean absolute error was 0.33 eV (29% of the mean size) in rev-vdW-DF2, 0.49 (43%) in r²SCAN+rVV10, 0.33 (29%) in optB88-vdW and 0.29 (25%) in RPBE. In rev-vdW-DF2, all of them were too strong. RPBE's error is mostly that of NH₃ and two alkanes, which it binds too weakly or not at all. In rev-vdW-DF2, 7 differences between them of over 0.2 eV (0.61 on average) were 25% off, and 100% had the right sign. So rev-vdW-DF2 missed our pass mark (0.2 eV and 25%, with differences under 50% off and 85% right in sign). Trends between faces are barely tested. No measured case had a halogen, a precursor or a large ligand, or was on Mo or a compound. In all 26 whole reactions that were checked against tabulated enthalpies (of metal halides, carbonyls and RuO₄), all four methods put the way from the gaseous precursor to the film too far uphill, by a mean 1.6 to 1.9 eV a molecule (47% to 57% of the mean size). Their spread doesn't show this error, and how it's shared among the steps is unknown."], "members": [{"member": "W(110)", "rev-vdW-DF2": 0.87, "r²SCAN+rVV10": 0.93, "optB88-vdW": 0.9, "RPBE": 0.9}, {"member": "tetragonal WSi₂(112)", "rev-vdW-DF2": -0.02, "r²SCAN+rVV10": 0.01, "optB88-vdW": -0.06, "RPBE": -0.58}], "agreement": {"margin": 0.05, "all methods but RPBE": {"on_each_member's_sign": {"agree": 1, "disagree": 0, "too_close_to_tell": 1}, "on_each_pair's_order": {"agree": 1, "disagree": 0}}, "all methods": {"on_each_member's_sign": {"agree": 1, "disagree": 0, "too_close_to_tell": 1}, "on_each_pair's_order": {"agree": 1, "disagree": 0}}, "r²SCAN+rVV10 against rev-vdW-DF2": {"on_each_member's_sign": {"agree": 1, "disagree": 0, "too_close_to_tell": 1}, "on_each_pair's_order": {"agree": 1, "disagree": 0}, "mean_difference": 0.045, "mean_absolute_difference_as_percent_of_the_mean_size": 10.1, "mean_absolute_difference_in_changes_between_members_as_percent_of_their_mean_size": 3.4}, "optB88-vdW against rev-vdW-DF2": {"on_each_member's_sign": {"agree": 1, "disagree": 0, "too_close_to_tell": 1}, "on_each_pair's_order": {"agree": 1, "disagree": 0}, "mean_difference": -0.005, "mean_absolute_difference_as_percent_of_the_mean_size": 7.9, "mean_absolute_difference_in_changes_between_members_as_percent_of_their_mean_size": 7.9}, "RPBE against rev-vdW-DF2": {"on_each_member's_sign": {"agree": 1, "disagree": 0, "too_close_to_tell": 1}, "on_each_pair's_order": {"agree": 1, "disagree": 0}, "mean_difference": -0.265, "mean_absolute_difference_as_percent_of_the_mean_size": 66.3, "mean_absolute_difference_in_changes_between_members_as_percent_of_their_mean_size": 66.3}}}, {"quantity": "the barrier, as the rise from the reactants to the highest of them, the top and the products, in eV", "methods_and_checks": ["Plane-wave PAW DFT. rev-vdW-DF2 made the structures and vibrations, from starts that learned potentials proposed, and r²SCAN+rVV10, optB88-vdW and RPBE are single points on those structures. optB88-vdW is close kin to rev-vdW-DF2, so their agreement shows little, and RPBE has no dispersion, so it binds large fragments too weakly. A star marks what is adsorbed. Each fragment is alone in its cell on a clean face, where a film that grows is crowded and rough. Energies are electronic, with no zero-point energy unless they say so. Against 15 barriers of small molecules on Ru, Rh, Ir and NiAl, derived from measurements (three are those of functionals that match molecular beams, one of them RPBE), the mean absolute error was 0.41 eV (46% of the mean size) in rev-vdW-DF2, 0.50 (55%) in r²SCAN+rVV10, 0.35 (39%) in optB88-vdW and 0.16 (18%) in RPBE. On average rev-vdW-DF2 put the 7 from the gas 0.56 eV (77%) too low, the 5 splittings on the surface 0.29 eV (31%) too low and the 3 recombinations 0.28 eV (22%) too high. In rev-vdW-DF2, 29 differences between them of over 0.2 eV (0.87 on average) were 58% off, and 86% had the right sign. So rev-vdW-DF2 missed our pass mark (0.2 eV and 25%, with differences under 50% off and 85% right in sign). RPBE met it. Trends between faces are barely tested. No measured case had a halogen, a precursor or a large ligand, or was on Mo or a silicide. In all 26 whole reactions that were checked against tabulated enthalpies (of metal halides, carbonyls and RuO₄), all four methods put the way from the gaseous precursor to the film too far uphill, by a mean 1.6 to 1.9 eV a molecule (47% to 57% of the mean size). Their spread doesn't show this error, and how it's shared among the steps is unknown."], "members": [{"member": "W(110)", "rev-vdW-DF2": 1.28, "r²SCAN+rVV10": 1.35, "optB88-vdW": 1.29, "RPBE": 1.35}, {"member": "tetragonal WSi₂(112)", "rev-vdW-DF2": 0.41, "r²SCAN+rVV10": 0.5, "optB88-vdW": 0.37, "RPBE": 0.15}], "agreement": {"margin": 0.05, "all methods but RPBE": {"on_each_member's_sign": {"agree": 2, "disagree": 0}, "on_each_pair's_order": {"agree": 1, "disagree": 0}}, "all methods": {"on_each_member's_sign": {"agree": 2, "disagree": 0}, "on_each_pair's_order": {"agree": 1, "disagree": 0}}, "r²SCAN+rVV10 against rev-vdW-DF2": {"on_each_member's_sign": {"agree": 2, "disagree": 0}, "on_each_pair's_order": {"agree": 1, "disagree": 0}, "mean_difference": 0.08, "mean_absolute_difference_as_percent_of_the_mean_size": 9.5, "mean_absolute_difference_in_changes_between_members_as_percent_of_their_mean_size": 2.3}, "optB88-vdW against rev-vdW-DF2": {"on_each_member's_sign": {"agree": 2, "disagree": 0}, "on_each_pair's_order": {"agree": 1, "disagree": 0}, "mean_difference": -0.015, "mean_absolute_difference_as_percent_of_the_mean_size": 3.0, "mean_absolute_difference_in_changes_between_members_as_percent_of_their_mean_size": 5.7}, "RPBE against rev-vdW-DF2": {"on_each_member's_sign": {"agree": 2, "disagree": 0}, "on_each_pair's_order": {"agree": 1, "disagree": 0}, "mean_difference": -0.095, "mean_absolute_difference_as_percent_of_the_mean_size": 19.5, "mean_absolute_difference_in_changes_between_members_as_percent_of_their_mean_size": 37.9}}}]}